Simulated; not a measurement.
{"formula": "Sr2RhSbO6", "space_group": "P2_1/c", "property": "surface energy and band edges", "of": {"face": "(0 1 0)", "termination": "2 O, with Sr at 1.05 Å beneath it as cut"}, "method": {"name": "r²SCAN on a slab, with HSE06 for the band edges that are marked so", "program": "dft", "known_error": "In our tests on ten faces, ionisation energies were on average 0.4 eV off in HSE06 and 0.8 in r²SCAN, and up to 1.1 and 1.7 too low (MgO), and seven faces' affinities 0.3 and 0.4 eV off on average, and up to 0.9 and 1.2; the surface energy is untested."}, "notes": ["The band edges are the crystal's own, and leave out the face's states in the gap.", "The cut breaks 17.8 Sr–O (2.63 to 3.05 Å), 4.5 Rh–O (2.07 Å) and 4.5 Sb–O (1.99 Å) bonds per nm², for the two new faces together.", "The slab is bare and stoichiometric. A learned potential (PET-OMat) chose its cut and starting positions, from which r²SCAN relaxed it, with its middle held. A reconstruction may have been missed.", "The values leave out spin–orbit coupling."], "caution": "The crystal's structure or ground state is in some doubt; see the notes after the results.", "values": {"surface_energy_J_per_m2": 1.52, "ionisation_energy_eV": 5.14, "electron_affinity_eV": 4.31, "ionisation_energy_hse06_eV": 6.15, "electron_affinity_hse06_eV": 4.12, "gap_at_face_eV": 0.32, "filled_surface_states_above_valence_top_eV": 0.26, "empty_surface_states_below_conduction_bottom_eV": 0.25, "tensile_surface_stress_averaged_over_directions_N_per_m": 0.3, "outer_atoms_move_out_from_slab_middle_A": {"O": -0.11}}, "structure": {"cell": {"a": 5.649, "b": 5.61, "c": 9.743, "beta": 125.35}, "sites": [["Sr", "4e", 0.2438, 0.0292, 0.7491], ["Rh", "2a", 0, 0, 0], ["Sb", "2d", 0.5, 0, 0.5], ["O", "4e", 0.1867, 0.2125, 0.464], ["O", "4e", 0.253, 0.7211, 0.464], ["O", "4e", 0.3238, 0.0086, 0.255]], "relaxed_in": "r²SCAN", "starting_structure": "a calculated one from the Alexandria database", "slab": {"atoms": 60, "thickness_A": 16.8, "surface_cell": {"a": 5.65, "b": 7.95, "gamma": 89.9}}}, "ground_state": {"method": "r²SCAN", "program": "dft", "energy_above_hull_meV_per_atom": 19, "magnetic_order": "none"}, "notes_on_the_results": {"notes": ["The band edges in HSE06 rest on its gap for the crystal, of 2.03 eV. In our tests on eight semiconductors of Ru or Ir, HSE06's gaps were 0.3 eV wider than measured on average, and r²SCAN's were the nearer in six.", "The remaining notes are on the crystal's structure and ground state.", "In our tests on compounds of Rh, Ir, Pd, Pt or Au with oxygen or a halogen, so narrow a gap in r²SCAN was typically 45 to 65% narrower than HSE06's, which may itself be too wide."]}, "run_times": {"this_property": ["The learned potential PET-OMat, first guess at the structure, which DFT may not use (20 atoms): 14 s on 4 vCPUs (AMD EPYC).", "The learned potential PET-OMat, screening and relaxations of candidate slabs, 4 runs (at most 128 atoms): from 89 s (1 face) to 9.1 min (14 faces) on 16 vCPUs (AMD EPYC), summing to 15 min.", "r²SCAN single point, 11 runs: from 8 s (20 atoms, 120 k-points) to 81 s (60 atoms, 25 k-points, cell with vacuum) on 16 vCPUs, summing to 7.0 min.", "r²SCAN single point, 2 runs (40 atoms, 9 k-points, cell with vacuum): 63 to 69 s each on 4 vCPUs (Intel Xeon).", "r²SCAN relaxation in a fixed cell, 6 runs (cell with vacuum): from 40 s (60 atoms, 12 k-points, 6 steps) to 96 s (60 atoms, 16 k-points, 5 steps) on 16 vCPUs (Intel Xeon), summing to 7.3 min.", "r²SCAN single point with band energies, 3 runs (60 atoms, cell with vacuum): from 1.8 min (20 k-points, bands at 22 k-points) to 3.3 min (25 k-points, bands at 38 k-points) on 16 vCPUs (Intel Xeon), summing to 7.5 min.", "r²SCAN single point with band energies, 2 runs (20 atoms, bands at 1 k-point): 13 s (75 k-points) and 15 s (80 k-points) on 4 vCPUs (Intel Xeon).", "HSE06 single point with band energies (20 atoms, 75 k-points, bands at 1 k-point): 40 s on 16 vCPUs (Intel Xeon).", "HSE06 single point, 3 runs (40 atoms, 9 k-points, cell with vacuum): 77 s to 4.7 min each on 16 vCPUs (Intel Xeon), summing to 7.6 min.", "Together these used 12 vCPU-hours.", "These runs were for 3 cuts of its faces together."]}}